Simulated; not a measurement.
{"conductor": "Cu (fcc)", "grain_boundary": "asymmetric 52.2° boundary (3 -4 0)/(2 -11 10) (Σ75)", "guest": "F", "series": ["One F atom in each repeat of the asymmetric 52.2° boundary (3 -4 0)/(2 -11 10) (Σ75) of Cu (fcc)"], "method_of_the_energies": "Plane-wave PAW DFT in our DFT code, at 0 K, without vibrations or spin–orbit coupling. The periodic cell has 251 atoms, and two boundaries about 15 Å apart, which an inversion makes alike. r²SCAN relaxed its atoms (to 0.015 eV/Å, on a coarser mesh, and without the program's test for saddles) and its third vector. The energies are single points on a mesh of 20 k-points in the whole zone, in a single layer along the normal, with a Gaussian smearing of 0.15 eV extrapolated to none, and with the search for lower electronic states on. Those in PBEsol and RPBE are on r²SCAN's structures, scaled evenly to each method's own bulk volume. The plane waves fade out smoothly around 570 eV in r²SCAN, 510 eV in PBEsol and 510 eV in RPBE. The segregation energy is the cost of moving the guest to the boundary from the perfect crystal, so a negative one favours the boundary. In the perfect crystal the guest has the lowest of 3 forms that r²SCAN relaxed, in holes that a learned potential proposed or in an atom's place. That cell is fixed, and has 144 sites and 78 k-points. Any of the host's atoms that are gained or lost count at the bulk's energy. The clean boundary has the same cutoffs and k-points.", "method_of_the_resistance": "Landauer transmission at zero bias between two semi-infinite perfect crystals, from plane-wave PAW DFT in our DFT code, in r²SCAN, PBEsol and LAK (the meta-GGA of Lebeda, Aschebrock and Kümmel), all on one structure. The junction's potential comes from a slab of 379 atoms, with about 15 Å or more of each crystal, k-points that span 38 Å or more, a Gaussian smearing of 0.1 eV and no search for lower electronic states. Each crystal's potential comes from a bulk run of its own. The plane waves fade out smoothly around 570 eV in r²SCAN, 510 eV in PBEsol and 570 eV in LAK. The conductance per area, G, is averaged over the electrons' energies at 300 K, with the atoms at rest, and is summed over 62 inequivalent k-points in r²SCAN, on a fixed mesh of 12×10. With G₁ and G₂ the perfect crystals' ballistic conductances, the specific resistance is 1/G − (1/G₁ + 1/G₂)/2, a formula that takes the arriving electrons' directions to be randomised. 1 fΩ m² is 10⁻¹⁵ Ω m². The junction is one boundary of the periodic cell, cut midway to the next on each side, and not relaxed again. The program's second, refined self-consistent run was left out.", "structure_found_by": "The clean boundary is the lowest that r²SCAN relaxed after a search on learned potentials. The learned potential PET-MAD relaxed one F atom in each of 176 of the boundary's holes, which gave 62 unlike sites that lie within 4 Å of its plane and beside a disturbed atom. This series takes that potential's three lowest, and others spread evenly over its ranks. This one was number 3 from the lowest, and r²SCAN relaxed it, with no annealing. The guests repeat with the cell.", "tests": "For three lone O and C atoms at such boundaries in Ru and Cu, finer meshes at the boundary changed the segregation energy by at most 0.025 eV (2.5%). A finer sum over k-points, with 15 Å of each crystal in place of 11, changed the added resistance by at most 3% of itself. Thicker grains weren't tested with a guest. Without one, grains about 1.7 times as thick changed the resistance by 7% in MoSi2, by 4% in Cu and by under 2% in seven other conductors. On 15 ordered grain boundaries in 11 conductors, 25 Å of each crystal in the slab changed the resistance by at most 0.5%. As a second code, SIESTA with TBtrans repeated 21 of our smaller general boundaries and faults in PBEsol, on the same structures and by the same formula. Of those, 9 had guests, and all were drawn at random. Our DFT code's whole resistance differed from SIESTA's by a median 0.9%, and by at most 19%.", "lab_check": "We found no usable measurement of what a known amount of an impurity adds to a boundary's resistance. On elemental metals' clean boundaries this method missed its lab check, as in earlier studies, since real polycrystals resisted up to several times as much. These energies haven't been compared with measurements.", "geometry": {"chosen": "At random, from the boundaries with unlike planes on the two sides that fit a small periodic cell, are turned by over 15° and lie over 10° from a symmetric one, leaving out those near Σ3 to Σ11. It stands for a general boundary, but isn't a draw from a real film's.", "lower grain": {"plane": "(3 -4 0)", "along_x": "[4 3 1]"}, "upper grain": {"plane": "(2 -11 10)", "along_x": "[5 0 -1]"}, "disorientation_deg": 52.2, "that_smallest_equivalent_rotation's_axis_from_the_boundary's_normal_deg": 90, "sigma": 75, "largest_strain_of_either_grain_in_the_plane_percent": 0.0, "r²SCAN_lattice_constants_A": [3.576, 3.576, 3.576]}, "doubts": ["Some of these results are doubtful; see the notes after them."], "guests_per_nm2": 1.04, "segregation_energy_eV": {"r²SCAN": -1.15, "PBEsol": -1.07, "RPBE": -0.95}, "resistance": {"r²SCAN": {"specific_resistance_fOhm_m2": 0.272, "conductance_per_fOhm_m2": 0.8861, "perfect_crystal's_ballistic_conductance_per_fOhm_m2": 1.17, "percent_of_channels_reflected": 24.1, "percent_that_must_reflect_for_want_of_a_channel_at_the_same_wavevector_of_this_cell": 3.0, "change_in_the_resistance_on_every_other_k_point_percent": 0.9}, "PBEsol": {"specific_resistance_fOhm_m2": 0.269, "conductance_per_fOhm_m2": 0.8892, "perfect_crystal's_ballistic_conductance_per_fOhm_m2": 1.17, "percent_of_channels_reflected": 23.9, "percent_that_must_reflect_for_want_of_a_channel_at_the_same_wavevector_of_this_cell": 3.0, "change_in_the_resistance_on_every_other_k_point_percent": 0.8}, "LAK": {"specific_resistance_fOhm_m2": 0.28, "conductance_per_fOhm_m2": 0.8795, "perfect_crystal's_ballistic_conductance_per_fOhm_m2": 1.17, "percent_of_channels_reflected": 24.6, "percent_that_must_reflect_for_want_of_a_channel_at_the_same_wavevector_of_this_cell": 3.0, "change_in_the_resistance_on_every_other_k_point_percent": 0.5}}, "its_range_across_methods_as_percent_of_their_mean": 3.8, "resistivity_that_one_such_boundary_across_a_line_every_10_nm_would_add_uOhm_cm": {"r²SCAN": 2.72, "PBEsol": 2.69, "LAK": 2.8}, "the_clean_boundary": {"r²SCAN_energy_J_m2": 0.93, "specific_resistance_fOhm_m2": {"r²SCAN": 0.196, "PBEsol": 0.195, "LAK": 0.202}}, "added_resistance": {"fOhm_m2": {"r²SCAN": 0.077, "PBEsol": 0.074, "LAK": 0.078}, "as_percent_of_the_clean": {"r²SCAN": 39.1, "PBEsol": 37.9, "LAK": 38.5}, "agreement": "Every method has the resistance rise.", "fOhm_m2_on_every_other_k_point": {"r²SCAN": 0.076, "PBEsol": 0.074, "LAK": 0.078}}, "the_boundary": {"about": "In r²SCAN, against the perfect crystal with as many atoms. An atom is disturbed if its dozen or so nearest neighbours lie, as a root mean square, over 0.25 Å from their places on either side. Those counts, the distances and the holes are of the host's atoms alone. A guest's neighbours reach to 1.25 times its shortest bond to another element, allowing for the atoms' sizes.", "guests": [{"height_over_the_boundary's_plane_A": 0.7, "neighbours_A": [["Cu", 2.02], ["Cu", 2.1], ["Cu", 2.16], ["Cu", 2.16], ["Cu", 2.44]], "Voronoi_volume_A3": 11.8, "Bader_charge_e": -0.78}], "the_guest_in_the_bulk": {"sort": "in an atom's place", "neighbours_A": [["Cu", 2.24], ["Cu", 2.27], ["Cu", 2.28], ["Cu", 2.55], ["Cu", 2.57], ["Cu", 2.58], ["Cu", 2.6], ["Cu", 2.61], ["Cu", 2.62]], "Voronoi_volume_A3": 11.7, "Bader_charge_e": -0.76}, "farthest_that_a_host_atom_moved_A": 1.42, "with_the_guests": {"repeat's_area_A2": 95.9, "excess_volume_A3_per_A2": 0.32, "disturbed_atoms_per_nm2": 39.6, "thickness_of_their_layer_A": 6.6, "change_in_pairs_within_3.05_A_per_nm2": {"Cu–Cu": -15.6}, "shortest_distances_A": {"Cu–Cu": {"here": 2.3, "in_the_bulk": 2.53}}, "roomiest_hole's_distance_to_its_atoms_A": {"here": 2.14, "in_the_bulk": 1.79}}, "clean": {"repeat's_area_A2": 95.9, "excess_volume_A3_per_A2": 0.21, "disturbed_atoms_per_nm2": 38.6, "thickness_of_their_layer_A": 5.9, "change_in_pairs_within_3.05_A_per_nm2": {"Cu–Cu": -10.4}, "shortest_distances_A": {"Cu–Cu": {"here": 2.29, "in_the_bulk": 2.53}}, "roomiest_hole's_distance_to_its_atoms_A": {"here": 2.0, "in_the_bulk": 1.79}}}, "structure": {"repeat_in_the_plane_A": [[9.1162, 0.0, 0.0], [2.1037, 10.5187, 0.0]], "lower_crystal": {"fills_the_heights_below_A": -0.179, "vectors_A": [[0.7012, 3.5062, 0.0], [-8.415, 3.5062, 0.0], [-2.4544, 0.4909, 0.3576]], "atoms_A": [["Cu", 0.0, 0.0, 0.0]]}, "atoms_between_A": [["Cu", 0.696, 3.505, -0.011], ["Cu", 0.0, 0.0, 0.0], ["Cu", 1.408, 7.014, 0.011], ["Cu", 8.065, 7.504, 0.356], ["Cu", 6.658, 0.49, 0.358], ["Cu", 7.362, 4.0, 0.361], ["Cu", 5.61, 7.994, 0.712], ["Cu", 4.201, 0.979, 0.715], ["Cu", 4.909, 4.491, 0.718], ["Cu", 2.453, 4.985, 1.058], ["Cu", 1.747, 1.469, 1.068], ["Cu", 3.154, 8.484, 1.076], ["Cu", 8.403, 1.96, 1.422], ["Cu", 9.81, 8.974, 1.435], ["Cu", 9.12, 5.482, 1.438], ["Cu", 5.954, 2.458, 1.781], ["Cu", 6.664, 5.969, 1.787], ["Cu", 7.354, 9.46, 1.787], ["Cu", 4.204, 6.459, 2.136], ["Cu", 3.503, 2.95, 2.148], ["Cu", 4.899, 9.946, 2.153], ["Cu", 1.042, 3.443, 2.466], ["Cu", 2.441, 10.436, 2.491], ["Cu", 1.751, 6.957, 2.52], ["Cu", 7.718, 3.948, 2.853], ["Cu", 6.988, 0.404, 2.868], ["Cu", 8.413, 7.44, 2.872], ["Cu", 4.54, 0.903, 3.203], ["Cu", 5.259, 4.439, 3.22], ["Cu", 5.948, 7.919, 3.221], ["Cu", 2.794, 4.93, 3.539], ["Cu", 2.101, 1.386, 3.56], ["Cu", 3.492, 8.409, 3.595], ["Cu", 8.734, 1.88, 3.887], ["Cu", 10.152, 8.904, 3.956], ["Cu", 9.477, 5.436, 3.96], ["Cu", 6.304, 2.407, 4.246], ["Cu", 7.016, 5.917, 4.295], ["Cu", 7.683, 9.364, 4.302], ["Cu", 4.53, 6.396, 4.64], ["Cu", 3.867, 2.896, 4.658], ["Cu", 5.237, 9.849, 4.679], ["Cu", 1.373, 3.356, 4.89], ["Cu", 2.784, 10.364, 4.972], ["Cu", 2.096, 6.912, 5.079], ["Cu", 8.078, 3.898, 5.342], ["Cu", 7.306, 0.326, 5.389], ["Cu", 8.764, 7.381, 5.413], ["Cu", 4.876, 0.841, 5.629], ["Cu", 5.624, 4.406, 5.74], ["Cu", 6.251, 7.816, 5.757], ["Cu", 3.076, 4.824, 5.98], ["Cu", 2.498, 1.31, 6.043], ["Cu", 3.822, 8.354, 6.175], ["Cu", 9.059, 1.802, 6.32], ["Cu", 10.447, 8.907, 6.5], ["Cu", 9.823, 5.367, 6.528], ["Cu", 6.626, 2.359, 6.661], ["Cu", 7.387, 5.847, 6.808], ["Cu", 7.975, 9.288, 6.835], ["Cu", 4.661, 6.224, 7.125], ["Cu", 1.629, 3.178, 7.255], ["Cu", 5.58, 9.785, 7.261], ["Cu", 4.277, 2.984, 7.264], ["Cu", 3.148, 10.391, 7.41], ["Cu", 2.339, 6.96, 7.71], ["Cu", 8.32, 3.72, 7.834], ["Cu", 5.241, 0.783, 7.958], ["Cu", 8.968, 7.406, 7.989], ["Cu", 7.789, 0.573, 7.995], ["Cu", 6.288, 7.549, 8.238], ["Cu", 2.884, 4.726, 8.404], ["Cu", 2.859, 1.407, 8.57], ["Cu", 6.11, 4.87, 8.597], ["Cu", 10.854, 8.974, 8.943], ["Cu", 4.122, 8.619, 8.984], ["Cu", 6.502, 2.508, 9.051], ["Cu", 9.714, 5.373, 9.066], ["Cu", 0.931, 2.908, 9.48], ["Cu", 7.066, 9.329, 9.575], ["Cu", 4.251, 6.229, 9.583], ["Cu", 0.98, 0.35, 9.71], ["F", 9.183, 9.663, 9.842], ["Cu", 4.392, 3.575, 9.849], ["Cu", 7.648, 6.566, 9.957], ["Cu", 4.739, 1.205, 10.18], ["Cu", 7.93, 4.12, 10.282], ["Cu", 1.993, 7.008, 10.323], ["Cu", 8.243, 1.663, 10.503], ["Cu", 2.33, 4.602, 10.778], ["Cu", 5.111, 10.181, 10.852], ["Cu", 5.602, 7.739, 10.869], ["Cu", 2.629, 2.122, 10.998], ["Cu", 5.846, 5.189, 11.16], ["Cu", 9.029, 8.148, 11.366], ["Cu", 6.177, 2.736, 11.478], ["Cu", 6.522, 0.262, 11.533], ["Cu", 9.349, 5.693, 11.598], ["Cu", 3.281, 8.738, 11.614], ["Cu", 9.661, 3.22, 11.918], ["Cu", 3.743, 6.248, 12.028], ["Cu", 0.882, 0.726, 12.033], ["Cu", 6.905, 9.258, 12.331], ["Cu", 4.061, 3.737, 12.35], ["Cu", 7.255, 6.756, 12.492], ["Cu", 4.406, 1.24, 12.529], ["Cu", 7.581, 4.278, 12.807], ["Cu", 10.399, 9.745, 12.875], ["Cu", 1.651, 7.264, 12.912], ["Cu", 7.924, 1.762, 12.98], ["Cu", 1.965, 4.777, 13.248], ["Cu", 4.767, 10.259, 13.362], ["Cu", 5.127, 7.787, 13.37], ["Cu", 2.306, 2.281, 13.472], ["Cu", 5.474, 5.298, 13.666], ["Cu", 8.654, 8.298, 13.873], ["Cu", 6.188, 0.283, 13.941], ["Cu", 5.818, 2.809, 13.943], ["Cu", 8.994, 5.804, 14.133], ["Cu", 3.04, 8.803, 14.326], ["Cu", 9.324, 3.313, 14.41], ["Cu", 0.563, 0.808, 14.465], ["Cu", 3.379, 6.318, 14.552], ["Cu", 6.532, 9.321, 14.843], ["Cu", 3.709, 3.831, 14.856], ["Cu", 4.059, 1.329, 14.951], ["Cu", 6.889, 6.83, 15.002]], "upper_crystal": {"fills_the_heights_above_A": 15.157, "vectors_A": [[9.1162, 0.0, 0.0], [2.1037, 10.5187, 0.0], [0.3506, -2.5011, 0.1192]], "atoms_A": [["Cu", 6.88, 6.838, 15.097]]}}, "notes_on_the_results": {"doubts": ["Atoms in the middle between the two boundaries lie up to 0.2 Å from the crystal's sites, so the junction is strained where it meets the perfect crystals, and a longer cell may give other values."]}, "run_times": ["relaxations of the guest in the boundary's holes, on the learned potential PET-MAD (251 atoms): 1,306 s on 32 vCPUs (AMD EPYC).", "r²SCAN relaxation of the boundary with its guest, in our DFT code (251 atoms): 20 s on one H100.", "r²SCAN single points of the grains' perfect crystals, in our DFT code, 2 runs (1 atoms): 9 to 13 s each on one H200.", "r²SCAN relaxation of the clean boundary, in our DFT code (249 atoms): 10 s on one H200.", "relaxations of the guest in the perfect crystal's holes, on the learned potential PET-MAD (145 atoms): 173 s on 32 vCPUs (AMD EPYC).", "r²SCAN relaxation of the guest in the perfect crystal, in our DFT code, 3 runs (144 to 145 atoms): 14 to 16 s each on one H200.", "r²SCAN single point of the perfect supercell, in our DFT code, 2 runs (144 atoms): 8 to 85 s each on one H200.", "r²SCAN single point of the guest in the perfect crystal, in our DFT code (144 atoms): 121 s on one H200.", "PBEsol relaxation of the bulk, in our DFT code (1 atoms): 6 s on 16 vCPUs (AMD EPYC).", "PBEsol single point of the guest in the perfect crystal, in our DFT code (144 atoms): 52 s on one H200.", "PBEsol single point of the perfect supercell, in our DFT code (144 atoms): 35 s on one H200.", "RPBE relaxation of the bulk, in our DFT code (1 atoms): 6 s on 16 vCPUs (AMD EPYC).", "RPBE single point of the guest in the perfect crystal, in our DFT code (144 atoms): 65 s on one H200.", "RPBE single point of the perfect supercell, in our DFT code (144 atoms): 41 s on one H200.", "r²SCAN single point of the bicrystal with its guests, in our DFT code (251 atoms): 91 s on one H100.", "PBEsol single point of the bicrystal with its guests, in our DFT code (251 atoms): 46 s on one H100.", "PBEsol single points of the grains' perfect crystals, in our DFT code (1 atoms): 14 s on one H200.", "RPBE single point of the bicrystal with its guests, in our DFT code (251 atoms): 92 s on one H100.", "RPBE single points of the grains' perfect crystals, in our DFT code (1 atoms): 12 s on one H200.", "r²SCAN single point of the bicrystal, in our DFT code (249 atoms): 96 s on one H200.", "PBEsol single point of the bicrystal, in our DFT code (249 atoms): 43 s on one H200.", "RPBE single point of the bicrystal, in our DFT code (249 atoms): 45 s on one H200.", "r²SCAN transmission in our DFT code (379 atoms): 295 s on one H100.", "PBEsol transmission in our DFT code (379 atoms): 262 s on one H100.", "LAK transmission in our DFT code (379 atoms): 287 s on one H100.", "r²SCAN transmission in our DFT code (378 atoms): 254 s on one H200.", "PBEsol transmission in our DFT code (378 atoms): 226 s on one H200.", "LAK transmission in our DFT code (378 atoms): 264 s on one H200.", "r²SCAN relaxation of the boundary with its guests taken out again, in our DFT code (249 atoms): 28 s on one H100."]}